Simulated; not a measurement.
{"formula": "TiCuSiAs", "space_group": "P4/nmm", "property": "optical response and colour of a metal", "method": {"name": "r²SCAN", "program": "dft", "known_error": "In our tests on 21 metals, its reflectance near 633 nm missed the measured one by 4 percentage points in the median, but by 19 to 28 in copper, TiN and AuAl₂, and in an earlier test by 38 in VN."}, "notes": ["The spectrum is that of independent particles, without local fields or spin–orbit coupling. The free electrons' damping isn't calculated, but taken as 0.1 eV. The transitions between bands are smeared by 0.1 eV, and their lifetimes, which would smooth peaks and dips, are left out.", "A reflectance is a flat surface's at normal incidence, and the colour is that of its mirror reflection in daylight. They and ε are means over polarisations. The film is free-standing and has that mean ε, and the sunlight is AM1.5G. The sphere is far smaller than the wavelength, and a value for a range is a mean over photon energy.", "r²SCAN puts the filled d bands of Cu too high, so any transitions from them begin too low, in a true metal by some tenths of an eV.", "The lowest plasmon is taken as the first energy at which ε₁ rises through zero with an ε₂ under 2, or under 5 if that zero is sharp. The strongest peak of energy loss can lie far higher. Over 8 eV ε₁ often grazes zero, so the plasmon can be many eV wide, and another zero could have counted. Its energy hasn't been tested against measurement."], "values": {"unscreened_plasma_energy_of_free_electrons_eV": 3.15, "least_unscreened_plasma_energy_over_polarisations_eV": 2.11, "polarisation_of_plasmon_and_onset": "across c", "lowest_plasmon_eV": 18.9, "interband_onset_eV": null, "reflectance_percent": {"450 nm": 47, "550 nm": 48, "633 nm": 49, "650 nm": 49}, "permittivity_at_633_nm": {"ε1": 5.9, "ε2": 19}, "interband_ε2": {"0.5 eV": 28, "0.75 eV": 31, "1 eV": 28, "1.25 eV": 28, "1.5 eV": 27, "2 eV": 19, "3 eV": 17, "5 eV": 13}, "colour_CIELAB": {"L*": 75, "a*": 0, "b*": 1, "C*": 1}, "sunlight_absorbed_by_an_opaque_piece_percent": 47, "daylight_through_a_10_nm_film_percent": 24, "width_of_hyperbolic_range_eV": 0.0, "absorption_of_a_small_sphere_in_water_um2_per_um3": {"400 to 700 nm": 11, "700 to 1350 nm": 4.3}, "mean_interband_ε2_from_800_to_2500_nm": 29}, "structure": {"origin_choice": 2, "cell": {"a": 3.533, "c": 9.339}, "sites": [["Ti", "2c", 0.25, 0.25, 0.285], ["Cu", "2a", 0.75, 0.25, 0], ["Si", "2b", 0.75, 0.25, 0.5], ["As", "2c", 0.25, 0.25, 0.8108]], "relaxed_in": "r²SCAN", "starting_structure": "a calculated one from the Materials Project"}, "ground_state": {"method": "r²SCAN", "program": "dft", "energy_above_hull_meV_per_atom": 47, "magnetic_order": "none"}, "notes_on_the_results": {"notes": ["The free electrons' plasma energy is 3.15 eV (3.6 across c and 2.1 along c). The plasmon is given for light polarised across c, where the crystal conducts best. That polarisation's ε₁ first rises through zero at 0.54 eV, but with an ε₂ of 43 that is too damped to count as a plasmon. The lowest zero that is sharp, or has little loss, is the plasmon at 18.90 eV.", "Up to 8 eV, the mean ε₂ of the transitions between bands has a local peak of 32 at 0.7 eV. For light polarised across c, the ε₂ of the transitions between bands is already over 1 at 0.3 eV, the lowest energy that is looked at, so no onset is given. A clear window, in which it stays under 1 just above the plasmon, is looked for only where the plasmon lies under 5 eV.", "At 633 nm, depending on the polarisation, it reflects 46% across c and 54% along c, a contrast of 8 points.", "The absorption of a small sphere of it in water has no strong, clear peak between 0.5 and 5 eV, but rises to 40 μm² per μm³ by 5 eV. The sphere's plasmon needs ε₁ near −3.5 and a small ε₂.", "From 4.53 eV to 4.87 eV, ε₁ is negative for one polarisation and positive for another, and that is the widest of several such stretches. But to count as hyperbolic it has to be larger in size than ε₂ in both, and no such range is 0.05 eV wide. Within that stretch it comes nearest at 4.64 eV, where ε is 1.5 + 12i across c and −1.5 + 15i along c."]}, "run_times": {"this_property": ["r²SCAN single point with independent-particle optics (8 atoms, 486 k-points, 98 bands, k·p interpolation between the k-points): 63 s on 4 vCPUs (AMD EPYC)."]}}